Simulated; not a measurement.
{"formula": "Au4In2Sn", "space_group": "R-3m", "property": "Mössbauer parameters", "of": {"nucleus": "119Sn"}, "method": {"name": "r²SCAN", "program": "dft", "known_error": "In our tests its isomer shifts missed 27 measured ones by 0.12 mm/s on average, and its splittings were typically a quarter off, and too large for tin(II)."}, "notes": ["The parameters are for atoms at rest. Velocities are for the γ ray of 23.87 keV. The splitting has the sign of eQVzz, for the excited level's tabulated quadrupole moment Q of −132 mb (Stone, IAEA, INDC(NDS)-0833, 2021).", "The isomer shift is against CaSnO₃ or SnO₂, from the density at the nucleus by a straight line that is fitted to the measured shifts of 27 sites. How well it ranks similar crystals hasn't been tested.", "Spin–orbit coupling is left out, which can move the gradients at and beside Au, In and Sn. In our tests it moved some heavy elements' by next to nothing, and Bi's in Bi₂Se₃ by over half."], "caution": "The crystal's structure or ground state is in some doubt; see the notes after the results.", "structure": {"cell": {"a": 3.738, "c": 38.387}, "sites": [["Au", "6c", 0, 0, 0.1431], ["Au", "6c", 0, 0, 0.3815], ["In", "6c", 0, 0, 0.2364], ["Sn", "3a", 0, 0, 0]], "relaxed_in": "r²SCAN", "starting_structure": "a calculated one from the Alexandria database"}, "values": {"sites": {"Sn": {"isomer_shift_mm_per_s": 2.42, "quadrupole_splitting_mm_per_s": 0.52, "Vzz_1e21_V_per_m2": -6.27, "asymmetry": 0, "Vzz_axis": "along c"}}}, "ground_state": {"method": "r²SCAN", "program": "dft", "energy_above_hull_meV_per_atom": 75, "magnetic_order": "none"}, "notes_on_the_results": {"notes": ["By Löwdin's projections, Sn's valence shell holds 1.71 s and 2.51 p electrons, of which the p orbital along the axis of Vzz holds 0.89 electrons, and the two across it 0.81 each on average. These counts move charge from anions to cations, so they compare only between sites with like neighbours, and to about 0.03 electron. In our tests an imbalance of under 0.2 electron followed the gradient poorly. In a few test crystals an s electron was worth about +3.6 mm/s of shift, and a p electron −0.4.", "The remaining notes are on the crystal's structure and ground state.", "The crystal's relaxation moved far from the starting structure."]}, "run_times": {"this_property": ["r²SCAN single point with electric field gradients, 2 runs (7 atoms): 9 s (1,568 k-points) and 16 s (3,125 k-points) on 16 vCPUs (Intel Xeon).", "r²SCAN single point (7 atoms, 675 k-points): 26 s on 4 vCPUs (Intel Xeon).", "Together these used 8.4 vCPU-minutes."]}}